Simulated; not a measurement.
{"formula": "AlP", "space_group": "F-43m", "property": "a dopant's or impurity's charge states, levels and formation energy", "of": {"defect": "interstitial B"}, "series": ["Guests between the atoms in AlP (F-43m)", "B between the atoms in different crystals"], "results": {"r²SCAN": {"method": {"name": "r²SCAN supercell at one k-point, searched from several starting structures in PBEsol, with more supplied afterwards, corrected for its size, and set against HSE06's band edges, with the energies of the states that are stable or nearly so from a larger supercell of 128 atoms", "program": "VASP 6.6.1 for the supercells and the alignment of the band edges, and our DFT code for the host's permittivities, gap in HSE06 and competing phases, with our own scripts for the search, the relaxations and the size correction", "known_error": "As it's run here, against 10 measured levels of interstitials (all in Si or Ge), this method was 0.08 eV off on average, or 7% of the gap (18% at worst), where guessing mid-gap is 27% off. Any that it didn't find in the gap (2) count as at its edge. That passed our mark. The tests of the method as it's run here weren't blind: the calculation, and our rules for which values count, were refined after results on those cases had been seen, though nothing was fitted to them. Formation energies were checked only for 8 interstitial 3d metals in Si, and were 0.43 eV (16%) from measured ones on average, and mostly too low.", "formation_energies": "They are VASP's, all raised by 0.03 eV, which is our DFT code's difference from it on single points at a charge of +1, each with its own elements. That is because VASP's PAW files here are lighter."}, "values": {"host_band_gap_in_HSE06_eV": 2.28, "stable_charges": [3, 1, 0, -1], "further_charges_may_be_stable": true, "transition_levels": [{"charges": "+3/+1", "above_valence_band_eV": 0.76, "below_conduction_band_eV": 1.53}, {"charges": "+1/0", "above_valence_band_eV": 1.71, "below_conduction_band_eV": 0.57}, {"charges": "0/-1", "above_valence_band_eV": 2.02, "below_conduction_band_eV": 0.27}], "formation_energy_with_fermi_level_at_valence_band_top_eV": {"+3": 1.46, "+2": 2.29, "+1": 2.97, "0": 4.68, "-1": 6.7, "-2": 9.54}, "formation_energy_with_fermi_level_in_mid_gap_eV": 4.11, "growth_for_these_energies": {"favours_the_defect": "most", "chemical_potentials_from_elements_at_0_K_eV": {"B": -0.13}, "in_equilibrium_with": ["elemental Al", "solid B₆P from the Materials Project"]}, "unpaired_electrons": {"+3": 0, "+1": 0, "0": 1, "-1": 0}, "capture_of_a_carrier": {"charge_before": 3, "captures": "electron", "zero_phonon_line_eV": 1.45, "relaxation_energy_eV": 0.43, "mean_phonon_energy_meV": null, "huang_rhys_factor": null, "classical_barrier_to_nonradiative_capture_eV": null, "emission_peak_if_radiative_eV": 1.02, "emission_width_at_300_K_eV": null}}, "bader_charges": {"method": "Bader's partition of r²SCAN's density in our DFT code, on VASP's structures and spins, in units of e. They are usually much smaller than formal charges.", "by_the_cell's_charge": {"+3": {"guest": 0.52, "nearest_neighbours": [{"element": "P", "count": 4, "mean_charge": -1.77, "in_the_perfect_crystal": -2.21}]}, "+1": {"guest": -1.22, "nearest_neighbours": [{"element": "Al", "count": 1, "mean_charge": 2.25, "in_the_perfect_crystal": 2.21}, {"element": "P", "count": 1, "mean_charge": -0.61, "in_the_perfect_crystal": -2.21}]}, "0": {"guest": -0.81, "nearest_neighbours": [{"element": "Al", "count": 3, "mean_charge": 2.24, "in_the_perfect_crystal": 2.21}, {"element": "P", "count": 2, "mean_charge": -1.85, "in_the_perfect_crystal": -2.21}]}, "−1": {"guest": -2.23, "nearest_neighbours": [{"element": "Al", "count": 4, "mean_charge": 2.14, "in_the_perfect_crystal": 2.21}, {"element": "P", "count": 1, "mean_charge": -1.0, "in_the_perfect_crystal": -2.21}]}}}, "second_code": {"method": "Our DFT code repeated the stable states in r²SCAN as single points on VASP's structures and spins, with its own PAW files and its own energies of the elements. It then searched each for a lower electronic state, with the spin free and the atoms held. The structures, the band edges, any change in a larger supercell and any hydrogen-like estimate are taken from the first calculation, so those aren't checked.", "levels_above_valence_band": {"(+3/+1)": {"VASP_eV": 0.76, "dft_eV": 0.78, "difference_as_percent_of_the_gap": 1.2}, "(+1/0)": {"VASP_eV": 1.71, "dft_eV": 1.69, "difference_as_percent_of_the_gap": -1.1}, "(0/−1)": {"VASP_eV": 2.02, "dft_eV": 2.0, "difference_as_percent_of_the_gap": -0.8}}, "formation_energy_from_the_elements_in_mid_gap": {"VASP_eV": 3.95, "dft_eV": 3.98, "difference_as_percent": 0.9}, "search_by_charge": {"+3": "It found no state more than 0.05 eV lower.", "+1": "It found no state more than 0.05 eV lower.", "0": "It found no state more than 0.05 eV lower.", "−1": "It found no state more than 0.05 eV lower."}}, "g0w0": {"method": "Our DFT code ran G₀W₀ from r²SCAN, without spin–orbit coupling, on the host's own cell, with a k-mesh of 4×4×4, and on the defect's closed shells, with the supercell's 54 sites and one k-point. A closed shell's quasiparticle gives the level with the atoms held, and our own code corrects that for the cell's size, taking its charge as a point. VASP's energy of the relaxation that follows is added where an electron leaves, and subtracted where one arrives. A level that takes several electrons at once is the mean of its steps. These levels weren't converged in the cell's size or checked against measurements, and a d or f level can depend strongly on the functional from which G₀W₀ starts.", "host's_gap_eV": 2.67, "levels": {"(+1/0)": {"r²SCAN's_level_as_percent_of_HSE06's_gap": 75, "G₀W₀'s_level_above_its_valence_band_eV": 1.95, "as_percent_of_its_gap": 73, "steps": [{"from_charge": 1, "to_charge": 0, "G₀W₀'s_level_with_the_atoms_held_eV": 2.53, "doubt": "Relaxed from its copy nearest the initial structure, the final state lies 0.07 eV higher in this supercell, so the relaxation energy is unsure by at least that difference.", "change_in_a_larger_supercell_eV": 0.13}]}, "(0/−1)": {"r²SCAN's_level_as_percent_of_HSE06's_gap": 88, "G₀W₀'s_level_above_its_valence_band_eV": 2.14, "as_percent_of_its_gap": 80, "steps": [{"from_charge": -1, "to_charge": 0, "G₀W₀'s_level_with_the_atoms_held_eV": 1.34, "r²SCAN's_relaxation_energy_eV": 0.82, "change_in_a_larger_supercell_eV": -0.02, "doubt": "The guest has a host atom's site at a charge of −1 but not at 0, so this relaxation energy includes that rearrangement."}]}}}}, "HSE06": {"method": {"name": "HSE06 supercell at one k-point, with the atoms relaxed from where r²SCAN left them after a search in PBEsol, and from the structures that were supplied afterwards, and corrected for its size, with r²SCAN's changes of energy in a larger supercell of 128 atoms", "program": "Our DFT code, after the semilocal runs in VASP 6.6.1, with our own scripts for the search, the relaxations and the size correction", "known_error": "As it's run here, against 9 measured levels of interstitials (all in Si or Ge), this method was 0.13 eV off on average, or 12% of the gap (28% at worst), where guessing mid-gap is 26% off. Any that it didn't find in the gap (2) count as at its edge. That missed our pass mark, since it lacked over a fifth of the levels. It gave no value for 1 more. The tests of the method as it's run here weren't blind: the calculation, and our rules for which values count, were refined after results on those cases had been seen, though nothing was fitted to them."}, "values": {"host_band_gap_eV": 2.28, "stable_charges": [3, 1, 0, -1], "transition_levels": [{"charges": "+3/+1", "above_valence_band_eV": 0.79, "below_conduction_band_eV": 1.49}, {"charges": "+1/0", "above_valence_band_eV": 1.76, "below_conduction_band_eV": 0.52}, {"charges": "0/-1", "above_valence_band_eV": 1.8, "below_conduction_band_eV": 0.48}]}}, "DD-RSH-CAM": {"method": {"name": "DD-RSH-CAM supercell at one k-point, with the atoms relaxed from where r²SCAN left them after a search in PBEsol, and from the structures that were supplied afterwards, and corrected for its size, with r²SCAN's changes of energy in a larger supercell of 128 atoms", "program": "Our DFT code, after the semilocal runs in VASP 6.6.1, with our own scripts for the search, the relaxations and the size correction", "known_error": "As it's run here, against 9 measured levels of interstitials (all in Si or Ge), this method was 0.23 eV off on average, or 20% of the gap (54% at worst), and mostly too high, where guessing mid-gap is 26% off. Any that it didn't find in the gap (2) count as at its edge. That missed our pass mark, since it lacked over a fifth of the levels. It gave no value for 1 more. The tests of the method as it's run here weren't blind: the calculation, and our rules for which values count, were refined after results on those cases had been seen, though nothing was fitted to them."}, "values": {"host_band_gap_eV": 2.49, "stable_charges": [3, 1, 0, -1], "transition_levels": [{"charges": "+3/+1", "above_valence_band_eV": 0.91, "below_conduction_band_eV": 1.58}, {"charges": "+1/0", "above_valence_band_eV": 1.9, "below_conduction_band_eV": 0.59}, {"charges": "0/-1", "above_valence_band_eV": 1.94, "below_conduction_band_eV": 0.55}]}}}, "formation_energy_from_the_elements_in_mid_gap": {"about": "The guest comes from its element at 0 K, and any atom that it replaces returns to its own, so no compound limits their chemical potentials. The Fermi level is in the middle of HSE06's gap, and each method has its own lowest charge there. The elements have r²SCAN's structures and magnetic orders in each method, but for weak moments and moves worth under 0.05 eV, and any change that r²SCAN found in a larger supercell is added in each. Unless it's noted otherwise, the r²SCAN and rev-vdW-DF2 values are VASP's, shifted by our DFT code's difference from it on single points in r²SCAN. The HSE06 value comes from the same code and supercells as its levels, with no dispersion forces. The rev-vdW-DF2 value comes from single points in VASP on r²SCAN's structures and spins, at each charge within 0.5 eV of the lowest in r²SCAN. HSE06's and rev-vdW-DF2's formation energies haven't been checked against measurements.", "r²SCAN": {"program": "VASP, shifted towards our DFT code", "charge": 1, "energy_eV": 3.98}, "HSE06": {"program": "our DFT code", "charge": 1, "energy_eV": 4.07, "by_charge_with_fermi_level_at_valence_band_top_eV": {"+3": 1.34, "+1": 2.92, "0": 4.68, "−1": 6.48}}, "rev-vdW-DF2": {"program": "VASP, shifted towards our DFT code", "charge": 1, "energy_eV": 3.87}, "agreement": {"on_the_sign": "they agree", "spread_eV": 0.2, "spread_as_percent_of_the_mean_size": 5}}, "explaining_quantities": {"about": "These are for the first supercell, and the charges that came out stable, except those whose energy is only an estimate. Each functional relaxes from the last one's structure, and stops once it's predicted to gain under 8 meV more (16 in r²SCAN, after its first step), so distances may be a few hundredths of an Å off its own minimum, or still the last one's. One k-point can split bonds that should be equal, by as much as 6% for a soft centre in a narrow gap, and so a splitting of that size doesn't show a real distortion. A guest's move off its site may be false too. Orbitals are Kohn–Sham ones at the supercell's one k-point, which misses the band edges, and count from that functional's own valence-band top with no correction for the cell's charge, so they aren't transition levels. The nearest atoms needn't all be bonded.", "host_band_edges_on_r²SCAN's_structure_with_the_mean_potentials_aligned": {"r²SCAN": {"valence_band_top_eV": 0.0, "conduction_band_bottom_eV": 1.93}, "HSE06": {"valence_band_top_eV": -0.3, "conduction_band_bottom_eV": 1.98}}, "host_static_permittivity_in_r²SCAN_principal_values": [9.5, 9.5, 9.5], "r²SCAN": {"moments_and_shares": "within VASP's atomic spheres", "by_charge": {"+3": {"nearest_atoms_Å": {"P": [2.05, 2.05, 2.15, 2.16]}, "largest_move_of_a_host_atom_Å": 2.75, "the_cell's_moment_μB": 0, "highest_filled_orbital": {"eV": -0.13, "percent_on_the_guest": 0}, "lowest_empty_orbital": {"eV": 1.67, "percent_on_the_guest": 7}}, "+1": {"nearest_atoms_Å": {"P": [1.72], "Al": [2.03, 2.77, 2.9]}, "largest_move_of_a_host_atom_Å": 1.1, "the_cell's_moment_μB": 0, "highest_filled_orbital": {"eV": -0.15, "percent_on_the_guest": 0}, "lowest_empty_orbital": {"eV": 2.08, "percent_on_the_guest": 44}}, "0": {"nearest_atoms_Å": {"P": [2.03, 2.05], "Al": [2.14, 2.25, 2.28]}, "largest_move_of_a_host_atom_Å": 0.37, "the_cell's_moment_μB": 1, "moment_on_the_guest_μB": 0.27, "highest_filled_orbital": {"eV": 1.07, "percent_on_the_guest": 43}, "lowest_empty_orbital": {"eV": 2.1, "percent_on_the_guest": 41}}, "-1": {"nearest_atoms_Å": {"P": [2.0], "Al": [2.15, 2.19, 2.2, 2.21]}, "largest_move_of_a_host_atom_Å": 2.2, "the_cell's_moment_μB": 0, "highest_filled_orbital": {"eV": 0.86, "percent_on_the_guest": 8}, "lowest_empty_orbital": {"eV": 2.35, "percent_on_the_guest": 7}}}}, "HSE06": {"moments_and_shares": "Hirshfeld's and Voronoi's, in our DFT code", "by_charge": {"+3": {"nearest_atoms_Å": {"P": [2.05, 2.05, 2.15, 2.16]}, "largest_move_of_a_host_atom_Å": 2.75, "the_cell's_moment_μB": 0, "highest_filled_orbital": {"eV": -0.17, "percent_on_the_guest": 1}, "lowest_empty_orbital": {"eV": 2.08, "percent_on_the_guest": 3}}, "+1": {"nearest_atoms_Å": {"P": [1.73], "Al": [2.03, 2.77, 2.91]}, "largest_move_of_a_host_atom_Å": 1.11, "the_cell's_moment_μB": 0, "highest_filled_orbital": {"eV": -0.19, "percent_on_the_guest": 0}, "lowest_empty_orbital": {"eV": 2.55, "percent_on_the_guest": 24}}, "0": {"nearest_atoms_Å": {"P": [2.04, 2.05], "Al": [2.14, 2.25, 2.28]}, "largest_move_of_a_host_atom_Å": 0.38, "the_cell's_moment_μB": 1, "moment_on_the_guest_μB": 0.34, "highest_filled_orbital": {"eV": 1.14, "percent_on_the_guest": 30}, "lowest_empty_orbital": {"eV": 2.46, "percent_on_the_guest": 28}}, "-1": {"nearest_atoms_Å": {"P": [2.0], "Al": [2.15, 2.19, 2.2, 2.21]}, "largest_move_of_a_host_atom_Å": 2.21, "the_cell's_moment_μB": 0, "highest_filled_orbital": {"eV": 0.89, "percent_on_the_guest": 8}, "lowest_empty_orbital": {"eV": 2.76, "percent_on_the_guest": 4}}}}, "DD-RSH-CAM": {"moments_and_shares": "Hirshfeld's and Voronoi's, in our DFT code", "by_charge": {"+3": {"nearest_atoms_Å": {"P": [2.05, 2.05, 2.15, 2.16]}, "largest_move_of_a_host_atom_Å": 2.75, "the_cell's_moment_μB": 0, "highest_filled_orbital": {"eV": -0.18, "percent_on_the_guest": 1}, "lowest_empty_orbital": {"eV": 2.28, "percent_on_the_guest": 3}}, "+1": {"nearest_atoms_Å": {"P": [1.73], "Al": [2.03, 2.77, 2.91]}, "largest_move_of_a_host_atom_Å": 1.11, "the_cell's_moment_μB": 0, "highest_filled_orbital": {"eV": -0.2, "percent_on_the_guest": 1}, "lowest_empty_orbital": {"eV": 2.78, "percent_on_the_guest": 21}}, "0": {"nearest_atoms_Å": {"P": [2.04, 2.05], "Al": [2.14, 2.25, 2.28]}, "largest_move_of_a_host_atom_Å": 0.38, "the_cell's_moment_μB": 1, "moment_on_the_guest_μB": 0.33, "highest_filled_orbital": {"eV": 1.16, "percent_on_the_guest": 30}, "lowest_empty_orbital": {"eV": 2.69, "percent_on_the_guest": 27}}, "-1": {"nearest_atoms_Å": {"P": [2.0], "Al": [2.15, 2.19, 2.2, 2.21]}, "largest_move_of_a_host_atom_Å": 2.21, "the_cell's_moment_μB": 0, "highest_filled_orbital": {"eV": 0.9, "percent_on_the_guest": 8}, "lowest_empty_orbital": {"eV": 2.97, "percent_on_the_guest": 4}}}}}, "structure": {"host": {"relaxed_in": "r²SCAN", "relaxed_by": "our DFT code", "cell": {"a": 5.478}, "sites": [["Al", "4a", 0, 0, 0], ["P", "4c", 0.25, 0.25, 0.25]], "starting_structure": "a measured one from the Crystallography Open Database"}, "defect_in_r²SCAN": {"supercell_vectors_Å": [[-8.218, 0.0, 8.218], [0.0, 8.218, 8.218], [-8.218, 8.218, 0.0]], "the_16_nearest_atoms_from_the_guest_by_charge_Å": {"+3": [["P", -1.14, -1.19, 1.22], ["P", -1.12, 1.23, -1.2], ["P", 1.28, -1.22, -1.23], ["P", 1.28, 1.24, 1.23], ["Al", 2.84, 0.02, 0.01], ["Al", -2.62, -2.66, -0.01], ["Al", -2.62, 0.01, -2.66], ["Al", -2.62, 2.68, 0.02], ["Al", -2.62, 0.03, 2.68], ["Al", 0.07, -2.68, 2.7], ["Al", 0.06, 2.72, -2.69], ["Al", 0.04, -2.78, -2.79], ["Al", 0.05, 2.8, 2.8], ["Al", 2.78, -2.86, 0.02], ["Al", 2.77, 0.04, -2.87], ["Al", 2.79, 0.01, 2.88]], "+1": [["P", 0.92, 1.09, 0.96], ["Al", -1.19, -1.14, -1.18], ["Al", 1.8, -1.04, 1.83], ["Al", 1.82, 1.95, -1.14], ["Al", -1.17, 1.95, 1.84], ["P", -2.47, -2.35, 0.34], ["P", 0.32, -2.36, -2.46], ["P", -2.44, 0.43, -2.42], ["P", 3.04, -2.31, 0.31], ["P", 0.29, -2.31, 3.07], ["P", 3.04, 0.41, -2.42], ["P", -2.44, 0.41, 3.07], ["P", 0.29, 3.18, -2.41], ["P", -2.44, 3.18, 0.31], ["Al", 1.66, -3.7, -1.04], ["Al", -1.06, -3.69, 1.69]], "0": [["P", -1.96, -0.16, -0.5], ["P", 0.53, -0.14, 1.97], ["Al", -0.68, -1.9, 0.71], ["Al", -0.42, 1.19, -1.86], ["Al", 1.89, 1.19, 0.45], ["P", 0.77, 2.87, -0.74], ["P", 0.74, -3.06, -0.71], ["Al", 2.04, -1.55, -2.01], ["P", 0.74, -0.17, -3.41], ["P", 3.43, -0.16, -0.72], ["Al", -3.41, 1.22, 0.76], ["Al", -0.74, 1.23, 3.43], ["P", -2.02, 2.65, 2.04], ["Al", -0.66, 4.05, 0.68], ["Al", -3.31, -1.52, -2.05], ["Al", 2.07, -1.52, 3.33]], "-1": [["P", 0.64, -1.89, 0.12], ["Al", 1.14, 1.36, -1.21], ["Al", -1.31, 1.23, 1.26], ["Al", -1.36, -1.15, -1.3], ["Al", 0.73, -0.65, 1.98], ["P", 2.67, -2.62, -0.29], ["P", 2.55, 0.21, -2.8], ["P", -2.85, -2.55, -0.04], ["P", 2.59, 2.89, -0.04], ["P", -0.18, -2.58, -2.89], ["P", 2.69, 0.23, 2.8], ["P", -0.16, 2.84, 2.66], ["P", -0.1, 2.84, -2.69], ["P", -2.81, 0.13, -2.74], ["P", -0.27, -2.55, 2.99], ["P", -2.81, 2.8, 0.04]]}}}, "notes": {"on all the methods": ["Charges from +3 to −3 were calculated, in a supercell of 54 atoms whose images lie 11.6 Å apart. There, at one mean-value k-point, away from Γ, VASP relaxed 140 defect structures with PBEsol, and then, with r²SCAN, the best at each charge that the defect held. A relaxation stops, often at its first step in the second functional, once it is predicted to gain under 4 meV more in the first or 8 meV in the second (16 after its first step), and that gain is counted. One that runs out of steps may have up to 50 meV left. The size correction (after Kumagai and Oba) uses a static permittivity of 9.5. Of the structures in PBEsol, 72 began from random places, at charges of +3, +2, +1, 0, −1 and −2, and five of these came to no usable end. Where PBEsol left other forms near the best there, the lowest few were relaxed in r²SCAN too. Last, ten in PBEsol began from the best structure of a nearby charge. That stage, with its finds carried to nearby charges, lowered the first supercell's own state by 0.15 eV at 0. Since the first supercell's size can decide between close structures, one more of them, at a charge of +1, was relaxed in r²SCAN in a larger one too. No clearly lower state came of that. After all that, two more structures were supplied, since other runs of ours suggested a lower state or a further stable charge. At +3 and −1 there were two that we had reached by relaxations, at this charge or others, from a starting structure with the guest in a host atom's place and that atom beside it. Each was relaxed in r²SCAN in the first supercell and, if it was sound there, in the larger one, which decides. That lowered r²SCAN's own state by 0.40 eV at +3 and 0.14 eV at −1. Each form that we had reached so was also tried in PBEsol at any nearby charge where it seemed promising, and only the best were supplied.", "But for what was supplied, only its likeliest places and some random ones were calculated, so a lower one may have been missed.", "A guest that takes a host atom's site, and leaves that atom between the others, can count as this defect too, but the search often misses such forms. The values aren't compared with those of the two as separate defects, which may cost less.", "At a charge of +3 it has in effect taken one Al's site in the first supercell, so the atom without a site is the host's.", "At a charge of −1 it has in effect taken one P's site in the first supercell, so the atom without a site is the host's.", "Only the nearest neighbours are listed, so longer bonds may be left out.", "Every value leaves out spin–orbit coupling, which in r²SCAN narrows the host's gap by 0.02 eV (1%).", "The host was relaxed with its symmetry kept. On a coarser k-mesh that both codes took, VASP's gap with the supercell's PAW files differs from our DFT code's in HSE06 by +0.004 eV (+0.2%), and in DD-RSH-CAM by +0.014 eV (+0.6%).", "DD-RSH-CAM's share of exact exchange comes from the electronic permittivity in r²SCAN, and wasn't made self-consistent. Fitted to the screening in the random-phase approximation on r²SCAN's bands, its inverse range is 1.23 Å⁻¹.", "The search can still miss a lower structure. In 91 settled defects of a random sample, twelve further random starting structures at each charge that they held lowered the least energy at some Fermi level by over 0.1 eV in 11, in r²SCAN's first supercell. The median of those falls was 0.4 eV (17% of the gap), and the largest 1.9 eV. Counting unstable charges too, 27 of 424 states fell by over 0.1 eV. This record's values include no such further random structures.", "At a charge of 0, the stage with random starts replaced the search's earlier state, for a gain of under 0.5 eV. That earlier state didn't go on to any larger supercell or hybrid, where it could be the lower. ", "To scale any error here, 0.1 eV is 4.4% of this crystal's gap in HSE06. The tests and other runs of ours that the methods' notes cite mostly used earlier builds of the programs."], "on r²SCAN": ["Aligned by the mean electrostatic potential, HSE06's valence-band top lies 0.30 eV below r²SCAN's, and its conduction-band bottom 0.05 eV above r²SCAN's, whose gap is 1.93 eV with the supercell's settings. Unless it is said below, a deep level stays put while those edges move, so its depth changes by that edge's shift.", "With r²SCAN, VASP also relaxed the states that are stable or nearly so in a larger supercell, of 128 atoms whose images lie 15.5 Å apart, and corrected them likewise. That changed their energies by −0.04 eV at +3, −0.04 eV at +2, −0.08 eV at +1, +0.06 eV at 0 and +0.03 eV at −1. The results include those changes, while the structures and the relaxation that follows a capture are the first cell's. Any other charge takes the change of the nearest one that was repeated. Counting from the valence-band top, the first cell alone gave (+3/+1) at 0.77 eV; (+1/0) at 1.58 eV; (0/−1) at 2.04 eV. A still larger cell might move (+1/0) by up to as much again, either way.", "The level (+3/+1) takes more than one electron at once, but there the charge +2 lies 0.07 eV higher, so near that a negative U isn't shown.", "At a charge of +3, it has 4 P at 2.05 to 2.16 Å, and one Al atom has moved 2.7 Å away from it. At a charge of +1, it has 1 P at 1.72 Å and 1 Al at 2.03 Å, and one P atom has moved 1.1 Å away from it. At a charge of 0, with one unpaired electron and 58% of the atoms' spin on one B, it has 2 P at 2.04 Å and 3 Al at 2.14 to 2.28 Å. At a charge of −1, it has 1 P at 2.00 Å and 4 Al at 2.15 to 2.21 Å, and one P atom has moved 2.2 Å away from it, and two P have formed a bond of 2.20 Å.", "From its element at 0 K, whatever else that would form, it costs 0.13 eV less.", "At a charge of +3 the defect can capture an electron from the conduction-band bottom, which frees 1.45 eV. The atoms then rearrange, by 15.9 amu^½ Å in mass-weighted distance, and give 0.43 eV to phonons, so the emission peaks at 1.02 eV. Of that relaxation, 0.02 eV is the correction for the cell's size, mostly for the ions' polarisation beyond it. The motion and its forces are only those within the cell. An atom moves by 1.5 Å or more, even to the nearest copy of the final structure. Any error in HSE06's gap passes into these energies. So this capture's relaxation may include a step from one well to another, which one pair of parabolas doesn't describe, and no phonon energy, Huang–Rhys factor, barrier or width is given. This capture is at the level (+3/+2), 0.83 eV above the valence-band top and 1.45 eV below the conduction-band bottom. That isn't among the levels above, since the state at a charge of +2 misses being stable by 0.07 eV where it comes nearest. In that state, with one unpaired electron and 73% of the atoms' spin on one B, it has 3 P at 2.04 Å and 2 Al at 2.46 Å. In our tests of an earlier version of this method in GaN, emission peaks were 0.15 to 0.9 eV too low, or 4 to 26% of its gap. The guest has a host atom's site at a charge of +3 but not at +2, so the zero-phonon line and any relaxation energy include that rearrangement, which a capture may not bring about.", "With the Fermi level at the valence-band top, the formation energy is 12.45 eV at a charge of −3. By these runs that charge is never stable, and in a larger cell the defect may not keep it.", "The size correction reaches 1.7 eV in the first supercell, so the energy at a charge of +3 is less sure.", "The chemical potentials rest on energies at 0 K in r²SCAN, by our DFT code, of the elements, the host and any competing phases, each relaxed within its symmetry and searched for lower magnetic states in small cells. Those phases were picked from lists of known and predicted crystals by earlier calculations and learned potentials' estimates, so one may have been missed. Unmeasured cells that seem to be only the host with a little of the guest weren't counted."], "on HSE06": ["Our DFT code then relaxed the perfect cell and ten of the defect's structures in HSE06, on the same lattice. The perfect cell's atoms hardly moved. The valence-band top is the perfect cell's highest level, moved by HSE06's step from its k-point to the true top, and the gap of 2.3 eV is HSE06's by our DFT code.", "At each structure's end our DFT code searched for a lower electronic state, with the net spin free. The atoms were held in that search, so it can miss a state that is lower only once they have moved. For the states that count it found none more than 0.03 eV lower.", "Last, this hybrid relaxed the defect straight from each supplied structure. At +3 and −1 that gave the state that counts, whose gain on relaxing is from there.", "With r²SCAN, VASP also relaxed the states that are stable or nearly so in a larger supercell, of 128 atoms whose images lie 15.5 Å apart, and corrected them likewise. That changed their energies by −0.04 eV at +3, −0.04 eV at +2, −0.08 eV at +1, +0.06 eV at 0 and +0.03 eV at −1. HSE06 wasn't run in that cell, and its energies at those charges are given the same changes. A still larger cell might move a level by up to as much again, either way. Any other charge takes the change of the nearest one that was repeated.", "As the Fermi level rises through the gap, the defect's charge goes from +3 to +1, then 0, then −1. (+3/+1) lies 0.79 eV above the valence-band top and 1.49 eV below the conduction-band bottom. It takes more than one electron at once (negative U), and there the charge +2 lies 0.17 eV higher. (+1/0) lies 1.76 eV above the valence-band top and 0.52 eV below the conduction-band bottom. (0/−1) lies 1.80 eV above the valence-band top and 0.48 eV below the conduction-band bottom.", "Counting from the valence-band top, the study from r²SCAN's energies, in the same gap, has (+3/+1) at 0.76 eV; (+1/0) at 1.71 eV; (0/−1) at 2.02 eV.", "At a charge of +3, it has 4 P at 2.05 to 2.16 Å, and one Al atom has moved 2.7 Å away from it. At a charge of +1, it has 1 P at 1.73 Å and 1 Al at 2.03 Å, and one P atom has moved 1.1 Å away from it. At a charge of 0, with one unpaired electron and 33% of the atoms' spin on one B, it has 2 P at 2.04 Å and 3 Al at 2.14 to 2.28 Å. At a charge of −1, it has 1 P at 2.00 Å and 4 Al at 2.15 to 2.21 Å, and one P atom has moved 2.2 Å away from it, and two P have formed a bond of 2.20 Å.", "The defect's own relaxation in HSE06 gained 0.01 eV at +3, 0.01 eV at +2, 0.00 eV at +1, 0.01 eV at 0, 0.01 eV at −1, 0.01 eV at −2 and 0.01 eV at −3.", "The following capture's numbers are only for information, and aren't settled, since one of its two states isn't counted as stable. At a charge of +3 the defect can capture an electron from the conduction-band bottom, which frees 1.32 eV. The atoms then rearrange, by 15.9 amu^½ Å in mass-weighted distance, and give 0.29 eV to phonons, so the emission peaks at 1.03 eV. Of that relaxation, 0.02 eV is the correction for the cell's size, mostly for the ions' polarisation beyond it. The motion and its forces are only those within the cell. An atom moves by 1.5 Å or more, even to the nearest copy of the final structure. Any error in HSE06's gap passes into these energies. So this capture's relaxation may include a step from one well to another, which one pair of parabolas doesn't describe, and no phonon energy, Huang–Rhys factor, barrier or width is given. This capture is at the level (+3/+2), 0.97 eV above the valence-band top and 1.32 eV below the conduction-band bottom. That isn't among the levels above, since the state at a charge of +2 misses being stable by 0.17 eV where it comes nearest. In that state, with one unpaired electron and 38% of the atoms' spin on one B, it has 3 P at 2.04 Å and 2 Al at 2.45 Å. The guest has a host atom's site at a charge of +3 but not at +2, so the zero-phonon line and any relaxation energy include that rearrangement, which a capture may not bring about.", "The charge 0 is stable by only 0.02 eV, which is within this method's error, so it may not be stable at all."], "on DD-RSH-CAM": ["Our DFT code then relaxed the perfect cell and ten of the defect's structures in DD-RSH-CAM, on the same lattice. The perfect cell's atoms hardly moved. The valence-band top is the perfect cell's highest level, moved by DD-RSH-CAM's step from its k-point to the true top, and the gap of 2.5 eV is DD-RSH-CAM's by our DFT code. DD-RSH-CAM's share of exact exchange falls from 100% at short range to 14% at long range, which is the inverse of the crystal's electronic permittivity, and is half way between at 0.4 Å.", "At each structure's end our DFT code searched for a lower electronic state, with the net spin free. The atoms were held in that search, so it can miss a state that is lower only once they have moved. For the states that count it found none more than 0.03 eV lower.", "Last, this hybrid relaxed the defect straight from each supplied structure. At +3 and −1 that gave the state that counts, whose gain on relaxing is from there.", "With r²SCAN, VASP also relaxed the states that are stable or nearly so in a larger supercell, of 128 atoms whose images lie 15.5 Å apart, and corrected them likewise. That changed their energies by −0.04 eV at +3, −0.04 eV at +2, −0.08 eV at +1, +0.06 eV at 0 and +0.03 eV at −1. DD-RSH-CAM wasn't run in that cell, and its energies at those charges are given the same changes. A still larger cell might move a level by up to as much again, either way. Any other charge takes the change of the nearest one that was repeated.", "As the Fermi level rises through the gap, the defect's charge goes from +3 to +1, then 0, then −1. (+3/+1) lies 0.91 eV above the valence-band top and 1.58 eV below the conduction-band bottom. It takes more than one electron at once (negative U), and there the charge +2 lies 0.20 eV higher. (+1/0) lies 1.90 eV above the valence-band top and 0.59 eV below the conduction-band bottom. (0/−1) lies 1.94 eV above the valence-band top and 0.55 eV below the conduction-band bottom.", "Counting from the valence-band top, the study from r²SCAN's energies, in HSE06's gap of 2.3 eV, has (+3/+1) at 0.76 eV; (+1/0) at 1.71 eV; (0/−1) at 2.02 eV. That puts (+3/+1) 1.53 eV, (+1/0) 0.57 eV and (0/−1) 0.26 eV below HSE06's conduction-band bottom.", "At a charge of +3, it has 4 P at 2.05 to 2.16 Å, and one Al atom has moved 2.7 Å away from it. At a charge of +1, it has 1 P at 1.73 Å and 1 Al at 2.03 Å, and one P atom has moved 1.1 Å away from it. At a charge of 0, with one unpaired electron and 33% of the atoms' spin on one B, it has 2 P at 2.05 Å and 3 Al at 2.14 to 2.28 Å. At a charge of −1, it has 1 P at 2.00 Å and 4 Al at 2.15 to 2.21 Å, and one P atom has moved 2.2 Å away from it, and two P have formed a bond of 2.20 Å.", "The defect's own relaxation in DD-RSH-CAM gained 0.01 eV at +3, 0.01 eV at +2, 0.01 eV at +1, 0.01 eV at 0, 0.01 eV at −1, 0.01 eV at −2 and 0.01 eV at −3.", "The following capture's numbers are only for information, and aren't settled, since one of its two states isn't counted as stable. At a charge of +3 the defect can capture an electron from the conduction-band bottom, which frees 1.38 eV. The atoms then rearrange, by 15.9 amu^½ Å in mass-weighted distance, and give 0.23 eV to phonons, so the emission peaks at 1.15 eV. Of that relaxation, 0.03 eV is the correction for the cell's size, mostly for the ions' polarisation beyond it. The motion and its forces are only those within the cell. An atom moves by 1.5 Å or more, even to the nearest copy of the final structure. Any error in DD-RSH-CAM's gap passes into these energies. So this capture's relaxation may include a step from one well to another, which one pair of parabolas doesn't describe, and no phonon energy, Huang–Rhys factor, barrier or width is given. This capture is at the level (+3/+2), 1.11 eV above the valence-band top and 1.38 eV below the conduction-band bottom. That isn't among the levels above, since the state at a charge of +2 misses being stable by 0.20 eV where it comes nearest. In that state, with one unpaired electron and 38% of the atoms' spin on one B, it has 3 P at 2.04 Å and 2 Al at 2.45 Å. The guest has a host atom's site at a charge of +3 but not at +2, so the zero-phonon line and any relaxation energy include that rearrangement, which a capture may not bring about.", "The charge 0 is stable by only 0.02 eV, which is within this method's error, so it may not be stable at all."]}, "run_times": ["HSE06 single point, with a search for lower states, in our DFT code (54 atoms): 95 s on 8 vCPUs (AMD EPYC).", "HSE06 relaxation, with a search for lower states, in our DFT code, 9 runs (54 to 55 atoms): 46 to 280 s each on 8 vCPUs (AMD EPYC, Intel Xeon).", "HSE06 band edges of the host in our DFT code (2 atoms): 4 s on 16 vCPUs (AMD EPYC).", "DD-RSH-CAM single point, with a search for lower states, in our DFT code (54 atoms): 90 s on 8 vCPUs (AMD EPYC).", "DD-RSH-CAM relaxation, with a search for lower states, in our DFT code, 9 runs (54 to 55 atoms): 49 to 492 s each on 8 vCPUs (AMD EPYC, Intel Xeon).", "DD-RSH-CAM band edges of the host in our DFT code (2 atoms): 5 s on 16 vCPUs (AMD EPYC).", "HSE06 relaxation, with a search for lower states, in our DFT code, 3 runs (55 atoms): 11 to 13 s each on one H100.", "HSE06 single point, with a search for lower states, in our DFT code (55 atoms): 16 s on one H100.", "DD-RSH-CAM relaxation, with a search for lower states, in our DFT code, 3 runs (55 atoms): 15 to 16 s each on one H100.", "DD-RSH-CAM single point, with a search for lower states, in our DFT code (55 atoms): 20 s on one H100.", "HSE06 single point of a reference in our DFT code (12 atoms): 18 s on 8 vCPUs (AMD EPYC).", "r²SCAN single point, with a search for lower states, in our DFT code, 5 runs (54 to 55 atoms): 20 to 46 s each on 8 vCPUs (AMD EPYC, AMD EPYC 9755, Intel Xeon).", "r²SCAN single point of a reference in our DFT code (12 atoms): 3 s on 8 vCPUs (AMD EPYC).", "G₀W₀ of the host in our DFT code (2 atoms): 10 s on 16 vCPUs (Intel Xeon).", "G₀W₀ of a doped supercell in our DFT code, 2 runs (55 atoms): 28 to 49 s each on 16 vCPUs (AMD EPYC, AMD EPYC 9755)."]}